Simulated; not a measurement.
{"formula": "C2H18MgN2O12S2", "space_group": "P-1", "property": "spin–orbit splittings at the band edges", "method": {"name": "r²SCAN with spin–orbit coupling", "program": "dft", "known_error": "In our tests on 11 semiconductors with no atom heavier than tellurium, r²SCAN's split-off energies were typically 5% under the measured ones (in Carrier and Wei, arXiv:cond-mat/0403409), while its gaps are usually too narrow, and its spin splittings have had only one test against measurement (Sakano et al., arXiv:1205.3005)."}, "notes": ["The bands, and so the gap, were made self-consistent with spin–orbit coupling, with no atom moved.", "The crystal has an inversion, which with time reversal keeps every level twofold, so no band's spins are split.", "Coordinates of k are in the reciprocal axes of the conventional cell.", "The remaining notes are on the crystal's structure and ground state.", "In a crystal of molecules, the gap in r²SCAN+rVV10 was typically 35 to 45% narrower than by G₀W₀ in our tests."], "structure": {"cell": {"a": 6.748, "b": 6.918, "c": 7.157, "alpha": 75.53, "beta": 71.14, "gamma": 79.52}, "sites": [["N", "2i", 0.3133, 0.4935, 0.7592], ["H", "2i", 0.0446, 0.7504, 0.345], ["H", "2i", 0.1723, 0.6252, 0.1824], ["H", "2i", 0.1925, 0.5927, 0.7177], ["H", "2i", 0.2465, 0.9602, 0.6251], ["H", "2i", 0.2497, 0.3762, 0.8732], ["H", "2i", 0.3667, 0.3297, 0.5351], ["H", "2i", 0.403, 0.9492, 0.7447], ["H", "2i", 0.3972, 0.5653, 0.8134], ["H", "2i", 0.4186, 0.6898, 0.3678], ["Mg", "1a", 0, 0, 0], ["C", "2i", 0.4565, 0.4136, 0.5836], ["S", "2i", 0.2078, 0.2177, 0.2521], ["O", "2i", -0.0016, 0.7373, 0.6018], ["O", "2i", 0.0755, 0.7476, 0.2019], ["O", "2i", 0.1708, 0.1747, 0.0724], ["O", "2i", 0.2557, 0.9328, 0.7631], ["O", "2i", 0.3282, 0.3944, 0.1804], ["O", "2i", 0.329, 0.0431, 0.3465]], "relaxed_in": "r²SCAN+rVV10", "starting_structure": "a measured one from the Crystallography Open Database"}, "values": {"r²SCAN_gap_without_the_coupling_eV": 6.32, "r²SCAN_gap_with_the_coupling_eV": 6.32, "valence_top_at": "zone-boundary point k = (0.5, 0.5, 0.5)", "conduction_bottom_at": "Γ", "valence_spin_splitting_meV": 0, "valence_spin_splitting_coefficient_α_eV_Å": 0, "conduction_spin_splitting_meV": 0, "conduction_spin_splitting_coefficient_α_eV_Å": 0}, "ground_state": {"method": "r²SCAN+rVV10", "program": "dft", "energy_above_hull_meV_per_atom": 41, "magnetic_order": "none"}, "notes_on_the_results": {"notes": ["Without the coupling, neither edge is a threefold level that lies clear of the other bands, so no split-off energy is given."]}, "run_times": {"this_property": ["r²SCAN single point, 2 runs (37 atoms): 6 s (36 k-points) and 13 s (150 k-points) on 16 vCPUs (AMD EPYC).", "r²SCAN single point with band energies, 2 runs (37 atoms, 36 k-points): 6 s (bands at 29 k-points) and 9 s (bands at 124 k-points) on 16 vCPUs (AMD EPYC).", "r²SCAN+SOC single point with band energies (37 atoms, 36 k-points, with a search for the band edges over many further k-points): 15 s on 16 vCPUs (AMD EPYC).", "Together these used 13 vCPU-minutes."]}}